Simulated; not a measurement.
{"material": "amorphous SiO₂/largely crystalline HfO₂ with an oxide layer of 75% Tc and 25% Nb", "family": "dipole layers between amorphous silica and largely crystalline hafnia", "design": {"dopant": "Nb", "codopant": "Tc", "share": 75}, "added_cations_1e14_per_cm2": {"Nb": 1.81, "Tc": 5.44}, "method": "Learned potentials made this structure. NEP89 quenched the two films, and PET-MAD relaxed them, and then, with every mass set to 25 u, melted the middle of the stack at 5000 K, held it at 3200 K for 4.5 ps, cooled it to 1400 K in 9 ps and then to 100 K, and relaxed it. r²SCAN at 500 eV (PAW, Γ point, dipole correction) then relaxed it for up to 12 steps, towards 0.12 eV/Å. Atoms tagged 0 stayed where the potentials put them, and those tagged 2 moved as one body. The undoped stacks' and crystalline oxides' values were calculated beforehand in the DFT code, with the same PAW files. A threshold shift is the vacuum step of a blank, which is the same stack with a layer of HfO₂, less this stack's. In trials with Tc alone, no chain of bonds joined the silica to the hafnia in 8 of 11 cells. The shift of such a cell is that of two separate faces with the oxide between them, and not of a bonded gate stack.", "check_against_measurements": "This method missed its check: for six elements, differences between mean shifts were 0.32 V off, where 0.25 was allowed and predicting no change gives 0.44. That supports a large change's direction, and not its size. The other quantities are unchecked. No measured shift was compared for Nb. No measured shift was compared for Tc.", "limits": "There is no silicon channel, gate metal or fixed charge, and the layer was put at the interface by hand. The potentials have no explicit long-range electrostatics. PET-MAD's energies favour large dipoles more than r²SCAN's do, so it probably exaggerates differences between layers. The slab's free faces can set its gap. The melt's height is fixed by an assumed volume for each oxide, which the added thickness mostly repeats.", "note": "This is one small glass. Its step scatters from glass to glass by 0.6 to 1.2 V, depending on the layer, so only the mean of many is a prediction. A state's shares are as the DFT code divides it among the atoms, and another division would give other shares.", "zero_of_the_shifts": "The blank only adds HfO₂ to HfO₂, which should shift nothing, yet its vacuum step lies 0.26 ± 0.05 V from that of the stack with no layer, for an unknown cause. So the zero of these shifts is unsure by about that much, and those from the blank were mostly more negative than the measured ones.", "r2SCAN": {"vacuum_step_hafnia_less_silica_eV": 0.191, "slab_gap_eV": 0.578, "highest_filled_state_shares": {"O": 0.96, "Si": 0.0, "Hf": 0.04, "Nb": 0.0, "Tc": 0.0}, "lowest_empty_state_shares": {"O": 0.47, "Si": 0.0, "Hf": 0.03, "Nb": 0.01, "Tc": 0.49}, "threshold_shift_V": -1.075, "largest_force_left_eV_per_angstrom": 0.106, "dopants": {"Nb": {"effective_coordination_number": 4.2, "oxygen_bond_angstrom": 1.891, "share_of_its_oxygens_on_Si": 0.2, "share_of_its_oxygens_on_Hf": 0.6}, "Tc": {"effective_coordination_number": 4.03, "oxygen_bond_angstrom": 1.728, "share_of_its_oxygens_on_Si": 0.0, "share_of_its_oxygens_on_Hf": 0.48}}, "Si_O_Si_bridges": 47, "oxygens_on_one_Si": 2, "O_O_bonds": 0}, "structure_from_the_learned_potentials": {"cell_angstrom": [10.5, 10.5, 32.0], "elements": "O Si O O O O Si O O O Si O O Si O O Si Si Si O O Si O O O Si Si O Si O O O Si O O Si Si O O Si O Si O Si O O O O Si Si O O Si O O Si O O Si O O O O O O O Si O O O Si O O O Hf O O O O O Hf O O Hf O O Hf O O O Hf O O O Hf O O O Hf O Hf O O O O O O O O O O O Hf O O Hf Hf Hf O O Hf O O Hf Hf Hf Hf Hf Hf Hf O O O Hf Hf Hf O O O O O O Hf O O O Nb O O O O Tc O O O Tc O O O Tc Tc O O O O O O O O Nb O O Tc O Tc O O O", "tags": "0100100010110011011101001011001101001001100010000001001000010111011011111122122211121122122121122121112221121222221121222221212221111111211112121111111111111111111111111111111111", "positions_angstrom": [[7.891, 5.193, 6.503], [9.3, 1.901, 10.56], [6.822, 0.282, 8.232], [1.609, 0.13, 8.183], [1.874, 1.476, 10.452], [0.536, 1.276, 6.061], [8.693, 3.921, 7.167], [8.406, 7.182, 8.204], [3.481, 8.831, 12.124], [0.491, 7.145, 8.096], [8.859, 4.723, 10.258], [7.787, 1.801, 10.039], [2.058, 3.404, 5.553], [9.74, 7.282, 9.143], [9.724, 6.11, 10.285], [7.084, 8.931, 10.094], [4.563, 2.6, 8.441], [2.112, 8.285, 11.422], [3.492, 4.77, 11.866], [7.336, 5.024, 10.667], [5.439, 8.671, 7.936], [9.887, 9.542, 11.28], [3.94, 5.146, 5.414], [1.858, 6.798, 5.823], [3.0, 5.318, 10.392], [4.308, 0.776, 6.113], [6.069, 5.925, 11.083], [0.988, 9.448, 11.554], [6.03, 9.64, 9.086], [7.02, 7.79, 6.03], [6.013, 9.632, 12.372], [3.947, 0.899, 12.08], [7.302, 1.797, 8.499], [9.801, 8.75, 9.843], [4.41, 7.724, 5.668], [0.564, 7.515, 6.5], [7.139, 8.65, 11.701], [9.622, 7.086, 5.872], [4.414, 2.258, 5.364], [3.218, 2.007, 11.169], [9.597, 0.641, 11.517], [1.221, 1.483, 8.985], [6.127, 2.892, 8.539], [3.434, 6.524, 6.15], [5.097, 4.944, 11.925], [3.928, 3.719, 7.487], [5.436, 10.142, 5.755], [4.317, 1.161, 7.704], [8.194, 6.815, 6.624], [3.628, 3.622, 5.898], [8.135, 2.38, 7.215], [2.958, 5.467, 13.241], [0.884, 2.815, 6.482], [3.536, 6.479, 7.76], [10.136, 1.573, 9.217], [1.424, 10.497, 6.561], [8.848, 4.271, 8.728], [2.868, 0.084, 5.825], [5.616, 8.594, 6.319], [9.5, 3.446, 11.09], [0.703, 9.109, 6.242], [6.662, 7.132, 11.986], [2.93, 3.276, 12.102], [4.804, 10.072, 10.068], [10.112, 3.799, 6.394], [4.093, 2.583, 9.955], [3.576, 6.536, 9.41], [1.507, 2.741, 7.998], [5.162, 6.571, 9.868], [8.685, 8.86, 12.174], [4.577, 9.963, 11.688], [2.642, 7.786, 9.952], [4.666, 0.497, 20.472], [6.714, 0.055, 22.917], [10.069, 0.61, 25.107], [8.322, 9.994, 24.82], [9.929, 2.73, 19.761], [6.57, 9.672, 26.631], [8.32, 7.271, 24.628], [8.317, 2.021, 24.62], [10.294, 4.139, 16.278], [0.582, 6.48, 20.46], [6.06, 3.737, 19.233], [4.818, 8.525, 26.209], [6.593, 5.874, 22.953], [4.72, 4.249, 21.711], [1.318, 8.526, 26.212], [1.318, 4.748, 24.822], [8.49, 0.441, 16.676], [4.818, 9.995, 24.817], [8.318, 3.272, 26.206], [5.607, 8.966, 19.337], [8.319, 4.746, 24.82], [10.488, 5.076, 14.133], [1.234, 10.11, 22.269], [3.07, 1.979, 26.576], [3.073, 7.231, 26.585], [8.755, 4.031, 17.493], [6.569, 5.86, 25.111], [5.567, 6.281, 20.295], [8.533, 9.433, 22.604], [8.173, 5.729, 19.891], [4.816, 4.747, 24.821], [6.565, 7.232, 26.579], [6.568, 1.98, 26.574], [2.989, 5.959, 23.075], [1.95, 10.075, 16.361], [4.815, 7.272, 24.625], [5.148, 0.389, 17.577], [4.816, 2.021, 24.62], [10.065, 1.978, 26.579], [1.318, 9.996, 24.819], [3.068, 0.61, 25.105], [1.315, 7.274, 24.63], [8.412, 3.734, 21.54], [4.751, 6.408, 22.272], [8.32, 8.524, 26.211], [8.293, 5.756, 21.953], [3.067, 9.672, 26.632], [1.315, 2.023, 24.622], [4.817, 3.272, 26.206], [10.07, 9.671, 26.635], [10.066, 7.229, 26.588], [6.944, 7.476, 19.573], [10.068, 5.862, 25.114], [1.414, 2.16, 19.149], [1.317, 3.274, 26.208], [6.57, 0.609, 25.104], [3.067, 5.862, 25.113], [4.844, 10.218, 22.337], [2.793, 0.713, 18.721], [4.758, 5.332, 15.517], [9.72, 6.255, 16.477], [10.028, 2.429, 21.784], [1.296, 5.576, 22.085], [8.108, 3.759, 19.326], [6.568, 4.42, 26.634], [3.031, 0.238, 22.985], [3.132, 6.061, 20.64], [9.991, 5.848, 22.943], [2.956, 3.316, 19.644], [10.068, 4.419, 26.636], [2.088, 7.445, 19.673], [3.066, 4.42, 26.636], [2.035, 8.947, 20.881], [1.008, 1.144, 20.965], [1.349, 6.197, 13.904], [10.131, 10.329, 14.508], [1.296, 7.523, 17.715], [7.848, 7.889, 21.399], [10.413, 0.395, 18.517], [8.773, 0.192, 18.993], [0.979, 3.186, 17.475], [9.92, 0.692, 22.954], [8.213, 9.093, 18.624], [4.315, 10.221, 18.848], [1.17, 7.798, 15.013], [1.922, 5.202, 15.792], [7.669, 1.517, 18.868], [8.997, 0.919, 15.103], [8.057, 6.706, 16.132], [3.716, 5.524, 18.083], [1.307, 7.108, 12.24], [7.451, 5.581, 15.05], [4.773, 8.36, 22.008], [9.724, 2.562, 15.171], [8.814, 0.015, 20.759], [7.042, 6.801, 17.588], [8.069, 8.201, 15.374], [4.469, 4.427, 19.969], [0.965, 3.684, 21.972], [3.305, 8.761, 18.353], [2.145, 8.415, 16.419], [7.677, 0.939, 14.072], [3.54, 4.778, 16.509], [3.678, 7.907, 15.944], [10.318, 8.72, 22.628], [3.77, 3.128, 16.65]]}, "structure_after_r2SCAN": {"cell_angstrom": [10.5, 10.5, 32.0], "elements": "O Si O O O O Si O O O Si O O Si O O Si Si Si O O Si O O O Si Si O Si O O O Si O O Si Si O O Si O Si O Si O O O O Si Si O O Si O O Si O O Si O O O O O O O Si O O O Si O O O Hf O O O O O Hf O O Hf O O Hf O O O Hf O O O Hf O O O Hf O Hf O O O O O O O O O O O Hf O O Hf Hf Hf O O Hf O O Hf Hf Hf Hf Hf Hf Hf O O O Hf Hf Hf O O O O O O Hf O O O Nb O O O O Tc O O O Tc O O O Tc Tc O O O O O O O O Nb O O Tc O Tc O O O", "tags": "0100100010110011011101001011001101001001100010000001001000010111011011111122122211121122122121122121112221121222221121222221212221111111211112121111111111111111111111111111111111", "positions_angstrom": [[7.891, 5.193, 6.503], [9.298, 1.91, 10.556], [6.822, 0.282, 8.232], [1.609, 0.13, 8.183], [1.88, 1.5, 10.452], [0.536, 1.276, 6.061], [8.693, 3.921, 7.167], [8.406, 7.182, 8.204], [3.514, 8.907, 12.091], [0.491, 7.145, 8.096], [8.888, 4.734, 10.253], [7.787, 1.819, 10.035], [2.058, 3.404, 5.553], [9.74, 7.282, 9.143], [9.767, 6.109, 10.276], [7.082, 8.93, 10.093], [4.563, 2.6, 8.441], [2.16, 8.37, 11.362], [3.529, 4.806, 11.828], [7.378, 5.077, 10.655], [5.439, 8.671, 7.936], [9.894, 9.554, 11.256], [3.94, 5.146, 5.414], [1.858, 6.798, 5.823], [3.009, 5.362, 10.37], [4.308, 0.776, 6.113], [6.094, 5.946, 11.065], [1.007, 9.504, 11.472], [6.03, 9.64, 9.086], [7.02, 7.79, 6.03], [6.05, 9.691, 12.366], [3.983, 0.968, 12.076], [7.302, 1.797, 8.499], [9.79, 8.754, 9.827], [4.41, 7.724, 5.668], [0.564, 7.515, 6.5], [7.148, 8.669, 11.702], [9.622, 7.086, 5.872], [4.414, 2.258, 5.364], [3.213, 2.054, 11.17], [9.583, 0.642, 11.5], [1.221, 1.483, 8.985], [6.127, 2.892, 8.539], [3.434, 6.524, 6.15], [5.14, 4.906, 11.847], [3.928, 3.719, 7.487], [5.436, 10.142, 5.755], [4.317, 1.161, 7.704], [8.194, 6.815, 6.624], [3.628, 3.622, 5.898], [8.135, 2.38, 7.215], [3.1, 5.582, 13.186], [0.884, 2.815, 6.482], [3.536, 6.479, 7.76], [10.136, 1.575, 9.213], [1.424, 10.497, 6.561], [8.848, 4.271, 8.728], [2.868, 0.084, 5.825], [5.616, 8.594, 6.319], [9.515, 3.452, 11.083], [0.703, 9.109, 6.242], [6.636, 7.162, 11.992], [2.918, 3.335, 12.088], [4.823, 10.118, 10.062], [10.112, 3.799, 6.394], [4.085, 2.615, 9.95], [3.601, 6.565, 9.396], [1.507, 2.741, 7.998], [5.186, 6.594, 9.852], [8.702, 8.86, 12.158], [4.616, 10.034, 11.683], [2.695, 7.843, 9.911], [5.157, 1.056, 20.386], [7.114, 0.683, 22.846], [10.449, 1.371, 25.037], [8.702, 10.755, 24.75], [10.257, 3.213, 19.786], [6.95, 10.433, 26.562], [8.7, 8.032, 24.558], [8.697, 2.782, 24.551], [10.608, 4.56, 16.348], [0.933, 7.188, 20.437], [6.452, 4.214, 19.327], [5.199, 9.286, 26.139], [6.96, 6.544, 22.905], [5.028, 4.902, 21.717], [1.698, 9.288, 26.143], [1.698, 5.509, 24.753], [8.992, 0.725, 16.619], [5.198, 10.756, 24.748], [8.698, 4.033, 26.137], [6.062, 9.537, 19.172], [8.7, 5.507, 24.75], [10.727, 5.408, 14.26], [1.626, 10.734, 22.308], [3.45, 2.74, 26.506], [3.454, 7.992, 26.515], [9.063, 4.511, 17.507], [6.949, 6.62, 25.042], [5.962, 6.849, 20.234], [8.894, 9.953, 22.677], [8.559, 6.26, 19.87], [5.197, 5.508, 24.751], [6.946, 7.992, 26.51], [6.948, 2.741, 26.504], [3.349, 6.734, 22.987], [2.47, 10.491, 16.196], [5.195, 8.033, 24.555], [5.515, 0.991, 17.504], [5.197, 2.782, 24.55], [10.445, 2.739, 26.509], [1.698, 10.757, 24.75], [3.448, 1.371, 25.036], [1.696, 8.035, 24.56], [8.791, 4.316, 21.557], [5.133, 7.056, 22.197], [8.7, 9.285, 26.141], [8.66, 6.332, 21.939], [3.448, 10.434, 26.563], [1.695, 2.784, 24.553], [5.197, 4.033, 26.136], [10.45, 10.432, 26.566], [10.446, 7.99, 26.519], [7.359, 8.027, 19.55], [10.448, 6.623, 25.044], [1.828, 2.689, 19.202], [1.697, 4.035, 26.139], [6.951, 1.37, 25.035], [3.448, 6.623, 25.043], [5.246, 10.84, 22.307], [3.2, 1.263, 18.705], [5.086, 5.565, 15.24], [10.116, 6.727, 16.501], [10.44, 3.075, 21.808], [1.662, 6.264, 22.035], [8.47, 4.285, 19.379], [6.948, 5.181, 26.564], [3.441, 0.906, 22.928], [3.508, 6.682, 20.493], [10.361, 6.514, 22.895], [3.37, 3.863, 19.626], [10.448, 5.18, 26.566], [2.454, 8.123, 19.657], [3.447, 5.181, 26.566], [2.452, 9.606, 20.89], [1.423, 1.778, 21.017], [1.614, 6.465, 13.938], [10.552, 10.741, 14.362], [1.755, 8.032, 17.641], [8.238, 8.445, 21.372], [10.876, 0.903, 18.542], [9.237, 0.66, 19.012], [1.343, 3.711, 17.542], [10.284, 1.321, 22.913], [8.749, 9.541, 18.626], [4.739, 10.79, 18.792], [1.714, 8.165, 14.924], [2.324, 5.601, 15.789], [8.117, 1.938, 18.763], [9.432, 1.285, 15.063], [8.46, 7.167, 16.113], [4.337, 5.838, 17.886], [1.39, 7.208, 12.216], [7.84, 6.004, 15.081], [5.218, 9.003, 21.87], [10.16, 2.906, 15.247], [9.223, 0.504, 20.743], [7.449, 7.322, 17.551], [8.471, 8.634, 15.302], [4.85, 4.998, 19.96], [1.364, 4.378, 21.82], [3.722, 9.31, 18.291], [2.654, 8.838, 16.339], [8.077, 1.381, 14.079], [3.966, 5.074, 16.373], [4.207, 8.322, 15.952], [10.699, 9.349, 22.602], [4.077, 3.414, 16.509]]}, "run_times": ["melt and quench of 2 cells with the learned potential PET-MAD, 64 runs (178 atoms): 2,289 to 5,426 s each on 4 vCPUs (AMD EPYC, Intel Xeon).", "r²SCAN relaxation, 127 runs (178 atoms): 216 to 880 s each on 16 vCPUs (AMD EPYC, Intel Xeon).", "HSE06 single point, 4 runs (178 atoms): 954 to 1,669 s each on 16 vCPUs (AMD EPYC, Intel Xeon)."]}